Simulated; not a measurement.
{"formula": "LaMnNiP2", "space_group": "I-4m2", "property": "magnetocrystalline anisotropy and orbital moments", "method": {"name": "r²SCAN with spin–orbit coupling, in the projected form, by second variation, summed by tetrahedra", "program": "dft", "known_error": "On 20 ferromagnetic metals in our tests, given their measured structures and orders, it had the measured easy direction for 16 and the anisotropy constant within a factor of two for 10, but another order can reverse its sign. r²SCAN has no unique form for spins that can tilt. On 60 random magnets with small cells, in the DFT code but with smearing, older PAW data and coarser k-meshes, the spin–orbit part in its multicollinear form, which we trust less, differed from the projected form's by a median of 21%, and had the other sign for 6. In the projected form, second variation came within 10% of self-consistent runs for 56 of the 58 of those that had both."}, "notes": ["These values belong to the calculated collinear order, which may well not be the real one, and another order would have others.", "The anisotropy is for 0 K, and includes the dipolar energy. We haven't tested the orbital moments against measurements.", "The remaining notes are on the crystal's structure and ground state.", "r²SCAN can give a metal moments that are too large, or that the real one lacks, and can choose the wrong order."], "values": {"anisotropy_constant_MJ_per_m3": -0.97, "anisotropy_energy_meV_per_magnetic_atom": -0.52, "easy_plane_at_right_angles_to": "c", "direction_is_clear_of_the_k_point_error": true, "field_that_turns_it_out_of_the_plane_T": 4.5, "spin_magnetisation_T": 0.54, "orbital_moments_μB": {"spins along c": {"La": -0.014, "Mn": 0.001, "Ni": 0.003}, "spins along a": {"La": -0.006, "Mn": 0.014, "Ni": 0.008}}}, "structure": {"cell": {"a": 3.882, "c": 11.417}, "sites": [["La", "2a", 0, 0, 0], ["Mn", "2c", 0, 0.5, 0.25], ["Ni", "2d", 0, 0.5, 0.75], ["P", "4e", 0, 0, 0.362]], "relaxed_in": "r²SCAN", "starting_structure": "a calculated one from the Alexandria database"}, "ground_state": {"method": "r²SCAN", "program": "dft", "energy_above_hull_meV_per_atom": 72, "magnetic_order": "ferromagnetic"}, "notes_on_the_results": {"notes": ["Spin–orbit coupling is added to the collinear state by second variation. In r²SCAN the spin moments within atomic spheres are La 0.13, Mn 3.34, Ni 0.13, P −0.04 μB.", "The spins lie in the plane at right angles to c. Along c they cost 0.52 meV per magnetic atom more, so K = −0.97 MJ/m³, to within about 0.01 from the k-points and how they are summed.", "In meV per magnetic atom, the energy along a less that along c is made of −0.48 from spin–orbit coupling in second variation with smearing, −0.01 from removing the smearing and −0.02 from the dipolar fields between the atoms (without a sample's shape). Half the change in each element's spin–orbit energy is La −0.27, Mn −0.12, Ni −0.09, P +0.01. That splits what two elements cause together equally between them, and would add up to the first part if second order were exact.", "Orbital moments are means over a site's atoms, projected on orthogonalised (Löwdin) atomic orbitals, in second variation, and positive where parallel to the atom's spin.", "As a magnet it has no easy axis, and so no magnetic hardness.", "The dipolar part is summed over the spin density of the run without spin–orbit coupling. It leaves out each atom's field on itself, taking an atom to be all the points that lie nearest to it.", "In its projected form, r²SCAN sees the spin density only along the direction that is being tested, so a tilt of the spins away from that direction has no exchange field.", "The finest k-mesh has 4,096 points. The directions' energies are summed on it by tetrahedra, which have no smearing but converge more slowly with the k-mesh. The density, the spin and orbital moments and the elements' shares have a Gaussian smearing of 0.1 eV. The PAW data and the cutoff, of 528 eV, are the defaults of the DFT code."]}, "run_times": {"this_property": ["r²SCAN single point (5 atoms, 512 k-points, spin-polarised): 18 s on 4 vCPUs (Intel Xeon).", "NumPy and SciPy, dipolar sum over the spin density: 2 s on 4 vCPUs (Intel Xeon).", "r²SCAN single point with force-theorem magnetic anisotropy, continued from the converged state, 2 runs (5 atoms, 512 k-points, spin-polarised): 29 s and 95 s (4,096-point k-mesh for the non-self-consistent bands) on 4 vCPUs (Intel Xeon).", "Together these used 9.6 vCPU-minutes."]}}